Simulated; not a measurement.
{"formula": "Ag2In2GeSe6", "space_group": "Cc", "property": "relaxed structure and ground state", "method": {"name": "r²SCAN", "program": "ABINIT 10.8.3", "in_general": "The crystal is relaxed with density functional theory in ABINIT, a plane-wave PAW code, using r²SCAN, a meta-GGA functional, with spin. DFT starts from a learned potential's guess (PET-MAD or PET-OMat) where that lies near the starting structure, and from the starting structure too where the guess goes far. A few collinear magnetic orders are tried wherever a moment survives, and the relaxation keeps the starting symmetry unless such an order lowers it. All this is at 0 K, for perfectly ordered crystals, without zero-point energy, spin–orbit coupling, a Hubbard U or long-range dispersion forces. ABINIT's PAW files are the JTH set, which was made with PBE."}, "values": {"volume_Å3_per_atom": 26.84, "density_g_per_cm3": 5.58, "formation_energy_eV_per_atom": -0.467, "band_gap_eV": 0.82, "least_direct_gap_eV": 0.82, "magnetic_order": "none"}, "structure": {"cell": {"a": 12.884, "b": 7.593, "c": 12.801, "beta": 109.4}, "sites": [["Ag", "4a", 0, 0.0911, 0], ["Ag", "4a", 0.2027, 0.2887, 0.6616], ["In", "4a", 0.019, 0.4066, 0.3074], ["In", "4a", 0.3405, 0.0634, 0.0054], ["Ge", "4a", 0.2726, 0.2336, 0.2485], ["Se", "4a", 0.0116, 0.2603, 0.4908], ["Se", "4a", 0.1968, 0.0116, 0.8059], ["Se", "4a", 0.1976, 0.2607, 0.056], ["Se", "4a", 0.224, 0.4843, 0.3302], ["Se", "4a", 0.3928, 0.2307, 0.6193], ["Se", "4a", 0.4641, 0.2437, 0.2971]], "relaxed_in": "r²SCAN", "starting_structure": "a measured one from the Crystallography Open Database", "before_relaxation": {"space_group": "Cc", "cell": {"a": 12.692, "b": 7.492, "c": 12.644, "beta": 109.5}, "sites": [["Ag", "4a", 0, 0.089, 0], ["Ag", "4a", 0.2027, 0.2947, 0.6597], ["In", "4a", 0.0205, 0.408, 0.3071], ["In", "4a", 0.3399, 0.0632, 0.0055], ["Ge", "4a", 0.2725, 0.2355, 0.2483], ["Se", "4a", 0.0091, 0.2639, 0.4894], ["Se", "4a", 0.1941, 0.0089, 0.8058], ["Se", "4a", 0.1966, 0.2661, 0.0553], ["Se", "4a", 0.2254, 0.4864, 0.3328], ["Se", "4a", 0.3925, 0.23, 0.62], ["Se", "4a", 0.4647, 0.2465, 0.294]]}}, "measured": ["Measured at an unlisted temperature: a = 12.692 Å, b = 7.492 Å, c = 12.644 Å and β = 109.50° (Krykhovets et al., Journal of Alloys and Compounds, 1999; COD 1509808). The relaxed volume is 4.2% larger. In the measured cell, the relaxed fractional coordinates put every atom within 0.05 Å of its measured place."], "notes_on_the_results": {"notes": ["Relaxed Ag₂In₂GeSe₆: space group Cc, 22 atoms in the primitive cell, 26.84 Å³ per atom, 5.58 g/cm³", "Neighbours: Ag1 has 5 Se (4 at 2.68 to 2.78 and 1 at 3.54 Å) [distorted AgSe₅ trigonal bipyramid; 1 more Se at 3.97 Å]. Ag2 has 4 Se (2 at 2.70, 1 at 2.71 and 1 at 2.82 Å) [AgSe₄, with angles of 88 to 121°]. In1 and In2 have 4 Se at 2.62 to 2.65 Å [InSe₄, with angles of 90 to 119°]. Ge has 4 Se (1 at 2.33, 2 at 2.34 and 1 at 2.35 Å) [GeSe₄ tetrahedron, angles 106 to 117°]. Se1 and Se5 have 2 In at 2.63 to 2.64 Å and 2 Ag at 2.68 to 2.73 Å. Se2, Se3 and Se6 have 1 Ge at 2.33 to 2.34 Å, 1 In at 2.62 to 2.65 Å and 1 Ag at 2.73 to 2.82 Å. Se4 has 1 Ge at 2.35 Å, 1 In at 2.63 Å and 2 Ag at 2.70 and 3.54 Å. The shortest In–Ge distance is 3.73 Å, Ag–Ge 3.80 Å, In–In 3.95 Å and Ag–Ag 3.98 Å.", "Formation energy: −0.467 eV per atom, from fcc Ag (space group Fm-3m), fcc In (space group Fm-3m), Ge (space group Fd-3m) and trigonal Se (space group P3_121).", "Magnetism: no moments survive from a start with parallel spins.", "Band gap (r²SCAN): 0.82 eV, direct, at Γ."]}, "run_times": {"this_calculation": ["The learned potential PET-MAD, first guess at the structure, which DFT may not use (22 atoms): 12 s on 4 vCPUs (Intel Xeon).", "ABINIT, r²SCAN single point, 2 runs (22 atoms): 9.1 min (15 k-points, spin-polarised, light settings) and 11 min (32 k-points) on 16 vCPUs (Intel Xeon).", "The learned potential PET-OMat, finite-difference Hessian to precondition DFT's relaxation (22 atoms): 12 s on 4 vCPUs (Intel Xeon).", "ABINIT, r²SCAN relaxation (22 atoms, 18 k-points, 4 steps): 25 min on 16 vCPUs (Intel Xeon).", "ABINIT, r²SCAN single point with band energies (22 atoms, 32 k-points, bands at 91 k-points): 23 min on 16 vCPUs (Intel Xeon).", "Together these used 18 vCPU-hours."]}}